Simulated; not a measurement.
{"formula": "Mg(VO)2(PO4)2", "space_group": "P2_1/c", "property": "magnetic ground state among collinear orders", "method": {"name": "r²SCAN+U (U = 1 eV on V)", "program": "dft", "known_error": "On oxides and halides with a U in our tests, it told rightly whether a magnet has a net moment or is an antiferromagnet in 158 of 184, missed measured ordered moments by 0.3 μB on average, and gave an order to 10 of 11 that really have none. Its competing phases and elements may have used one too. Put on one zero, their energies agreed within 0.13 meV per atom in nine of ten, but about one magnetic run in fifty ended in another state."}, "notes": ["The moments are spins alone, and a site's is that within a sphere whose radius is about 0.4 of its atom's shortest bond.", "A label such as O3 counts that element's sites, in the structure's order.", "A U can give moments to a compound with one d electron that really has none, as it does the metal SrVO₃, and VO₂, whose ions really pair."], "caution": "Some of these results are doubtful; see the notes after them.", "values": {"magnetic_order": "antiferromagnetic", "kind_of_order_is_decided_in_this_method": true, "net_moment_μB_per_formula_unit": 0.0, "site_moments_μB": {"V": [0.73, -0.73], "O3": [0.09, -0.09]}, "list_of_orders": [{"order": "the ground state's order (spins opposed in none of the V–V pairs at 3.71 Å, all at 4.91 Å, all at 5.06 Å and all at 5.22 Å)", "energy_meV_per_magnetic_atom": -2.7}, {"order": "spins opposed in none of the V–V pairs at 3.71 Å, all at 4.91 Å, none at 5.06 Å and none at 5.22 Å", "energy_meV_per_magnetic_atom": -2.6}, {"order": "spins opposed in half of the V–V pairs at 3.71 Å, half at 4.91 Å, half at 5.06 Å and all at 5.22 Å", "energy_meV_per_magnetic_atom": -2.2}, {"order": "spins opposed in half of the V–V pairs at 3.71 Å, half at 4.91 Å, half at 5.06 Å and none at 5.22 Å", "energy_meV_per_magnetic_atom": -1.9}, {"order": "spins opposed in all of the V–V pairs at 3.71 Å, none at 4.91 Å, none at 5.06 Å and all at 5.22 Å", "energy_meV_per_magnetic_atom": -1.8}, {"order": "parallel spins", "energy_meV_per_magnetic_atom": 0}]}, "structure": {"cell": {"a": 6.326, "b": 7.325, "c": 7.367, "beta": 90.28}, "sites": [["Mg", "2a", 0, 0, 0], ["V", "4e", 0.2588, 0.2197, 0.6702], ["P", "4e", 0.2503, 0.6211, 0.8741], ["O", "4e", 0.0582, 0.7489, 0.382], ["O", "4e", 0.2208, 0.0051, 0.2073], ["O", "4e", 0.2318, 0.1621, 0.8857], ["O", "4e", 0.2621, 0.508, 0.0471], ["O", "4e", 0.4438, 0.744, 0.8542]], "relaxed_in": "r²SCAN+U (U = 1 eV on V)", "starting_structure": "a guess, made by putting other elements into another crystal's structure, and relaxing or resizing it with learned potentials"}, "ground_state": {"method": "r²SCAN+U", "program": "dft", "energy_above_hull_meV_per_atom": 0}, "notes_on_the_results": {"notes": ["By their coarse meshes of k-points, the list's energies can be several meV off.", "Spins are parallel out to 3.71 Å, and opposed in all of the V–V pairs at 4.91 Å and in all at 5.06 Å. The spins form alternating (010) layers, 3.7 Å apart.", "This is the lowest state found from 14 collinear starts. The list's distances and energies, per V, are from rougher runs with fewer k-points, on the structure relaxed from parallel spins. With the full k-points, and relaxed only where that promised a gain, this state lies 2.7 meV per V below parallel spins. Relaxing this order promised next to no gain, so its structure is the one to which the parallel start relaxed. The list leaves out further states, from −1.4 up.", "The electrons with a U may settle in several states, and this is the lowest that a search found in this cell."]}}